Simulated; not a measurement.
{"formula": "ScCo2Si2", "space_group": "I4/mmm", "property": "plasma frequency and Fermi velocity", "method": {"name": "r²SCAN", "program": "The DFT code and BoltzTraP2 26.3.1", "known_error": "In our tests on 28 metals, its plasma frequencies missed the measured ones by 13% in the median and were mostly too high, most of all in the magnets Fe and FeSn, at 1.7 and 2.6 times the measured."}, "notes": ["BoltzTraP2 interpolated the bands from 264 irreducible k-points. The sums over the Fermi surface are at 300 K, without spin–orbit coupling. The plasma frequency is Drude's, unscreened. All electrons are taken to have one mean free path λ, which isn't calculated. Correlations that make electrons heavier are left out."], "values": {"plasma_frequency_eV": 4.14, "rms_fermi_velocity_1e5_m_per_s": 4.61, "resistivity_times_mean_free_path_1e-16_ohm_m2": 14.4, "lowest_plasma_frequency_eV": 3.54, "highest_plasma_frequency_eV": 5.13, "resistivity_times_mean_free_path_along_best_axis_1e-16_ohm_m2": 10.4, "resistivity_times_mean_free_path_along_worst_axis_1e-16_ohm_m2": 17.8}, "structure": {"cell": {"a": 3.745, "c": 9.547}, "sites": [["Sc", "2a", 0, 0, 0], ["Co", "4d", 0, 0.5, 0.25], ["Si", "4e", 0, 0, 0.3753]], "relaxed_in": "r²SCAN", "starting_structure": "a calculated one from the Materials Project"}, "ground_state": {"method": "r²SCAN", "program": "dft", "energy_above_hull_meV_per_atom": 0, "magnetic_order": "none"}, "notes_on_the_results": {"notes": ["The plasma frequency is 3.54 eV in the ab plane and 5.13 along c, with a root mean square of 4.14.", "The resistivity times λ is 17.8 × 10⁻¹⁶ Ω m² in the ab plane and 10.4 along c, with a harmonic mean of 14.4."]}, "run_times": {"this_property": ["r²SCAN single point with band energies, 3 runs (5 atoms, 800 k-points): from 8 s (bands at 264 k-points) to 10 s (bands at 108 k-points) on 4 vCPUs, summing to 26 s.", "BoltzTraP2, band interpolation and Boltzmann transport, 2 runs (5 atoms, 5 bands): 6 s (108 irreducible k-points) and 7 s (264 irreducible k-points) on 4 vCPUs (Intel Xeon).", "Together these used 2.6 vCPU-minutes."]}}